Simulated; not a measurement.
{"formula": "Cs2S2", "space_group": "Immm", "property": "lattice thermal conductivity", "of": {"temperature_K": 300}, "method": {"name": "the phonons' Boltzmann equation by relaxation times, with three-phonon and isotope scattering, and wave-like tunnelling between branches, on forces from r²SCAN+rVV10", "program": "The DFT code and phono3py 4.13, with our own scripts for the force constants", "known_error": "In our tests near 300 K, some in PBEsol, crystals that were too anharmonic for this method or had imaginary modes came out at 0.3 to 4 times the measured value."}, "notes": ["Wavevectors q are in the reciprocal axes of the conventional cell.", "The remaining notes are on the crystal's structure and ground state.", "A real form can lie above another if it is made at high pressure or temperature. DFT can also misrank two forms, as r²SCAN puts rutile above anatase, and hcp Co above bcc.", "The gap in r²SCAN+rVV10 is typically 20 to 30% too narrow, by our tests."], "caution": "Some of these results are doubtful; see the notes after them.", "values": {"conductivity_W_per_m_K": null}, "structure": {"cell": {"a": 5.091, "b": 7.387, "c": 8.821}, "sites": [["Cs", "4i", 0, 0, 0.2615], ["S", "4g", 0, 0.3571, 0]], "relaxed_in": "r²SCAN+rVV10", "starting_structure": "a measured one from the Crystallography Open Database"}, "ground_state": {"method": "r²SCAN+rVV10", "program": "dft", "energy_above_hull_meV_per_atom": 12, "magnetic_order": "none"}, "notes_on_the_results": {"notes": ["The conductivity isn't settled, since the fitted force constants give imaginary phonons, among them a long sound wave of 0.6i cm⁻¹ at q = (1/17, 0, 0) (in the Brillouin zone of Immm), moving the atoms mostly along c, with 80% of its kinetic energy on Cs and 20% on S, which may be the fit's error or a real instability.", "With the imaginary modes simply left out, phono3py gives 3.2 W/(m K) at 300 K, as a mean over directions, with principal values from 1.3 to 5.1. That is by relaxation times and tunnelling, and without four-phonon scattering. It may be far off, and counts as no value. In our test in DFT, five real crystals with modes of up to 110i cm⁻¹ came out at 0.3 to 1.9 times their measured conductivities.", "In its harmonic spectrum, by frozen waves, a mode at Γ or on the zone's boundary is too soft, beside the calculation's noise, to be sure of its frequency or that it's real.", "The remaining notes are on the crystal's structure and ground state.", "Its volume ends 6% smaller and its cell's c ends 8% shorter than in the measured structure from which it began, which is beyond the usual error.", "The crystal lies 12 meV per atom above another structure of this formula, one built by analogy with a form of CsTe, in space group Pbam."]}, "run_times": {"this_property": ["Drawing of randomly displaced supercells: 1 s on 4 vCPUs (Intel Xeon).", "r²SCAN+rVV10 single point, 80 runs: from 5 s (24 atoms, 2×2×2 k-mesh) to 19 s (32 atoms, 16 k-points) on 16 vCPUs, summing to 11 min.", "r²SCAN+rVV10 single point, 52 runs: from 10 s (16 atoms, 9 k-points) to 19 s (32 atoms, 4 k-points) on 4 vCPUs (AMD EPYC), summing to 13 min.", "r²SCAN DFPT permittivity and Born charges with their ground state (4 atoms, 96 k-points, further k-points of its own for the field's response): 14 s on 4 vCPUs (AMD EPYC).", "phono3py, harmonic phonons, after a fit of force constants to given forces (4 atoms, 3,366 q-points): 12 s on 16 vCPUs (AMD EPYC).", "phono3py, phonon Boltzmann transport by relaxation times with three-phonon scattering, after a fit of force constants to given forces (4 atoms, 3,366 q-points): 3.4 min on 16 vCPUs (AMD EPYC).", "Together these used 4.9 vCPU-hours."]}}